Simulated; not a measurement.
{"formula": "La2YZnO", "space_group": "P4/mmm", "property": "relaxed structure and formation energy", "method": {"name": "r²SCAN", "program": "dft", "known_error": "On compounds other than oxides and halides in our tests, it missed measured formation enthalpies by 0.06 eV per atom and volumes by 1.6% on average. Its competing phases and elements may have used any of our builds. Put on one zero, their energies agreed within 0.13 meV per atom in nine of ten, but about one magnetic run in fifty ended in another state."}, "notes": ["A learned potential took the relaxation's first steps, and DFT finished it. No distortion of lower symmetry was looked for, except any that an order of spins or orbitals brings, so the crystal may be unstable against one.", "The hull is built from a list of measured and predicted phases of these elements, in the same method. Most of those were relaxed by a learned potential and then loosely by DFT, which in a few left the potential's cell as it was.", "In our tests the cohesive energies of 22 transition metals missed by 0.4 eV per atom on average, and a compound carries its elements' errors in proportion.", "The states at the Fermi level are averaged over about 0.1 eV.", "Our list of phases has no other structure of this formula, so none was compared."], "structure": {"cell": {"a": 5.06, "c": 4.676}, "sites": [["La", "2e", 0, 0.5, 0.5], ["Y", "1a", 0, 0, 0], ["Zn", "1c", 0.5, 0.5, 0], ["O", "1b", 0, 0, 0.5]], "relaxed_in": "r²SCAN", "before_relaxation": {"source": "a calculated one from the Alexandria database", "space_group": "P4/mmm", "cell": {"a": 5.068, "c": 4.697}, "sites": [["La", "2e", 0, 0.5, 0.5], ["Y", "1a", 0, 0, 0], ["Zn", "1c", 0.5, 0.5, 0], ["O", "1b", 0, 0, 0.5]]}}, "values": {"formation_energy_eV_per_atom": -1.333, "energy_above_hull_meV_per_atom": 106, "cohesive_energy_eV_per_atom": 4.59, "band_gap_eV": 0.0, "states_at_fermi_level_per_eV_per_atom": 0.71, "unenhanced_sommerfeld_coefficient_mJ_per_K2_per_mol_of_atoms": 1.68, "density_g_per_cm3": 6.21, "volume_Å3_per_atom": 23.95, "magnetic_order": "none", "dimensions_of_bonding": 3, "is_polar": false, "nearest_neighbours_Å": {"Y–O": 2.34, "La–O": 2.53, "La–Zn": 3.44}, "neighbours": {"La": "2 O at 2.53 Å (180° apart), 4 Y at 3.44 Å, 4 Zn at 3.44 Å and 4 La at 3.58 Å", "Y": "2 O at 2.34 Å (180° apart), 8 La at 3.44 Å and 4 Zn at 3.58 Å", "Zn": "8 La at 3.44 Å and 4 Y at 3.58 Å [cuboctahedron]", "O": "2 Y at 2.34 Å and 4 La at 2.53 Å [OY₂La₄ octahedron]"}, "lowest_mixture_of_other_formulas": [{"formula": "La2Zn", "space_group": "I4/mmm", "share_of_atoms": 0.5, "formation_energy_eV_per_atom": -0.242, "structure_is_by_analogy": true}, {"formula": "Y2O3", "space_group": "Ia-3", "share_of_atoms": 0.333, "formation_energy_eV_per_atom": -3.871, "structure_is_from": "the Materials Project"}, {"formula": "Y2Zn", "space_group": "Pnma", "share_of_atoms": 0.1, "formation_energy_eV_per_atom": -0.273, "structure_is_from": "OQMD"}, {"formula": "La", "share_of_atoms": 0.067}], "energy_above_that_mixture_meV_per_atom": 106}, "notes_on_the_results": {"notes": ["The formation energy is relative to double hcp La, hcp Y (ferromagnetic in r²SCAN, unlike the real metal; the moments lower that metal by about 40 meV per Y atom), hcp Zn and O₂ molecules.", "No lower state came from starting with parallel or opposed spins. The first, coarse run had moments, which died in the relaxation."]}, "run_times": {"relaxation_and_ground_state": ["The learned potential PET-MAD, first guess at the structure, which DFT may not use (5 atoms): 12 s on 4 vCPUs (Intel Xeon).", "r²SCAN single point, 16 runs: from 6 s (5 atoms, 250 k-points, light settings) to 27 s (10 atoms, 128 k-points, spin-polarised, light settings) on 4 vCPUs (Intel Xeon), summing to 3.8 min.", "r²SCAN single point (10 atoms, 5×5×5 k-mesh, spin-polarised, light settings): 12 s on 16 vCPUs (Intel Xeon).", "r²SCAN relaxation, 2 runs (5 atoms, 300 k-points, spin-polarised, 5 steps): 29 to 33 s each on 4 vCPUs (Intel Xeon).", "r²SCAN single point with band energies (5 atoms, 360 k-points, bands at 183 k-points): 12 s on 4 vCPUs (Intel Xeon).", "Together these used 24 vCPU-minutes."]}}